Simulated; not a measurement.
{"formula": "AuAsSe", "space_group": "P2_1/c", "property": "spin–orbit splittings at the band edges", "method": {"name": "r²SCAN with spin–orbit coupling", "program": "dft", "known_error": "In our tests on 11 semiconductors with no atom heavier than tellurium, r²SCAN's split-off energies were typically 5% under the measured ones (in Carrier and Wei, arXiv:cond-mat/0403409), while its gaps are usually too narrow, and its spin splittings have had only one test against measurement (Sakano et al., arXiv:1205.3005)."}, "notes": ["The bands, and so the gap, were made self-consistent with spin–orbit coupling, with no atom moved.", "The crystal has an inversion, which with time reversal keeps every level twofold, so no band's spins are split.", "Coordinates of k are in the reciprocal axes of the conventional cell.", "The remaining notes are on the crystal's structure and ground state.", "The crystal lies 21 meV per atom above another structure of this formula, one from our own calculations in space group Pbca."], "caution": "The crystal's structure or ground state is in some doubt; see the notes after the results.", "values": {"r²SCAN_gap_without_the_coupling_eV": 0.69, "r²SCAN_gap_with_the_coupling_eV": 0.71, "valence_top_at": "near k = (0.42, 0, 0)", "conduction_bottom_at": "near k = (0.5, 0.31, 0)", "valence_spin_splitting_meV": 0, "valence_spin_splitting_coefficient_α_eV_Å": 0, "conduction_spin_splitting_meV": 0, "conduction_spin_splitting_coefficient_α_eV_Å": 0}, "structure": {"cell": {"a": 5.953, "b": 5.761, "c": 8.699, "beta": 109.8}, "sites": [["Au", "4e", 0.241, 0.0111, 0.2474], ["As", "4e", 0.1863, 0.0969, 0.8501], ["Se", "4e", 0.312, 0.608, 0.1516]], "relaxed_in": "r²SCAN+rVV10", "starting_structure": "a calculated one from the Alexandria database"}, "ground_state": {"method": "r²SCAN+rVV10", "program": "dft", "energy_above_hull_meV_per_atom": 21, "magnetic_order": "none"}, "notes_on_the_results": {"notes": ["Without the coupling, neither edge is a threefold level that lies clear of the other bands, so no split-off energy is given.", "The remaining notes are on the crystal's structure and ground state.", "At its size, the gap in r²SCAN+rVV10 is typically 20 to 40% too narrow, by our tests, and can be under half the real one."]}, "run_times": {"this_property": ["r²SCAN single point, 2 runs (12 atoms): 12 s (36 k-points) and 26 s (150 k-points) on 4 vCPUs (AMD EPYC).", "r²SCAN single point with band energies, 3 runs (12 atoms, 90 k-points): from 10 s (bands at 46 k-points) to 19 s (bands at 161 k-points) on 16 vCPUs (AMD EPYC), summing to 39 s.", "r²SCAN+SOC single point with band energies (12 atoms, 60 k-points, with a search for the band edges over many further k-points): 24 s on 16 vCPUs (AMD EPYC).", "Together these used 19 vCPU-minutes."]}}